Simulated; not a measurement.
{"series": "Hf_ad in monolayer WS₂", "what_changes": "the biaxial strain", "about": "These values are gathered from the members' own records, and the series may have further members that aren't given here. A pair of members is compared in the methods that have both. The methods disagree on it if two put it in opposite orders, each by more than any stated margin, and it's otherwise too close to tell if one is within that margin. Signs are counted likewise. A percentage is null where the mean size is within the margin. Agreement between methods doesn't show that they're right.", "quantities": [{"quantity": "the neutral defect's formation energy, with every element from its own phase, in eV", "methods_and_checks": ["Plane-wave DFT, of single defects or pairs in free-standing monolayers, in cells of 72 to 252 sites at Γ, with no spin–orbit coupling. Each charge's lowest shape and spin was searched for, and charged cells are corrected to a lone defect. HSE06, r²SCAN+rVV10 and rev-vdW-DF2 are relaxed on their own lattices. The screened hybrid, whose exact exchange follows the sheet's screening, is a single point on HSE06's structure. X_Y is X on a site of Y, v a vacancy, ad an adatom and i an interstitial. The levels missed their lab check, by about 15% of the gap against 12 that were measured on substrates, and ordered those no better than chance. HSE06's type of doping was right in 24 of 26 cases. No formation energy was checked against a measurement."], "members": [{"member": "-2%", "note": "At the charge 0 the same atoms were 2.4 eV lower as another defect, in HSE06, which isn't counted.", "HSE06": 4.73, "r²SCAN+rVV10": 4.54, "rev-vdW-DF2": 4.45}, {"member": "0%", "note": "At the charge 0 the same atoms were 2.2 eV lower as another defect, in HSE06, which isn't counted.", "HSE06": 4.68, "r²SCAN+rVV10": 4.5, "rev-vdW-DF2": 4.43}, {"member": "+2%", "note": "A carrier spreads over the cell, so this value depends on the cell's size. In r²SCAN+rVV10 it moves by +0.23 eV from Γ to the zone's boundary.", "HSE06": 4.49, "r²SCAN+rVV10": 4.33, "rev-vdW-DF2": 4.38}, {"member": "+4%", "note": "In HSE06 the neutral adatom has moved one of the sheet's atoms 1.8 Å off its site, so this isn't a plain adatom's value.", "HSE06": 2.25, "r²SCAN+rVV10": 2.27, "rev-vdW-DF2": 2.23}], "agreement": {"margin": 0.1, "all methods": {"on_each_member's_sign": {"agree": 4, "disagree": 0}, "on_each_pair's_order": {"agree": 3, "disagree": 0, "too_close_to_tell": 3}}, "r²SCAN+rVV10 against HSE06": {"on_each_member's_sign": {"agree": 4, "disagree": 0}, "on_each_pair's_order": {"agree": 5, "disagree": 0, "too_close_to_tell": 1}, "mean_difference": -0.128, "mean_absolute_difference_as_percent_of_the_mean_size": 3.4, "mean_absolute_difference_in_changes_between_members_as_percent_of_their_mean_size": 8.5}, "rev-vdW-DF2 against HSE06": {"on_each_member's_sign": {"agree": 4, "disagree": 0}, "on_each_pair's_order": {"agree": 3, "disagree": 0, "too_close_to_tell": 3}, "mean_difference": -0.165, "mean_absolute_difference_as_percent_of_the_mean_size": 4.1, "mean_absolute_difference_in_changes_between_members_as_percent_of_their_mean_size": 12.1}}}, {"quantity": "the (+1/0) level, in eV above the middle of each method's own gap", "methods_and_checks": ["Plane-wave DFT, of single defects or pairs in free-standing monolayers, in cells of 72 to 252 sites at Γ, with no spin–orbit coupling. Each charge's lowest shape and spin was searched for, and charged cells are corrected to a lone defect. HSE06, r²SCAN+rVV10 and rev-vdW-DF2 are relaxed on their own lattices. The screened hybrid, whose exact exchange follows the sheet's screening, is a single point on HSE06's structure. X_Y is X on a site of Y, v a vacancy, ad an adatom and i an interstitial. The levels missed their lab check, by about 15% of the gap against 12 that were measured on substrates, and ordered those no better than chance. HSE06's type of doping was right in 24 of 26 cases. No formation energy was checked against a measurement."], "members": [{"member": "-2%", "note": "HSE06's gap is 2.55 eV. At the charge 0 the same atoms were 2.4 eV lower as another defect, in HSE06, which isn't counted.", "HSE06": 0.28, "screened hybrid": 0.24, "r²SCAN+rVV10": 0.18, "rev-vdW-DF2": 0.07}, {"member": "0%", "note": "HSE06's gap is 2.36 eV. At the charge 0 the same atoms were 2.2 eV lower as another defect, in HSE06, which isn't counted.", "HSE06": 0.42, "screened hybrid": 0.38, "r²SCAN+rVV10": 0.3, "rev-vdW-DF2": 0.14}, {"member": "+2%", "note": "HSE06's gap is 1.87 eV. A carrier spreads over the cell, so this is a shallow, band-like level whose depth is mostly set by the cell's size, above all in the screened hybrid. In r²SCAN+rVV10 it moves by +0.22 eV from Γ to the zone's boundary. At the charge +1 the same atoms were 0.8 eV lower as another defect, in r²SCAN+rVV10's rough search, which isn't counted.", "HSE06": 0.4, "screened hybrid": 0.39, "r²SCAN+rVV10": 0.26, "rev-vdW-DF2": 0.24}, {"member": "+4%", "note": "HSE06's gap is 1.38 eV. In HSE06 the neutral adatom has moved one of the sheet's atoms 1.8 Å off its site, so this isn't a plain adatom's value.", "HSE06": -0.95, "screened hybrid": -0.92, "r²SCAN+rVV10": -0.93}], "agreement": {"margin": 0.1, "all methods": {"on_each_member's_sign": {"agree": 3, "disagree": 0, "too_close_to_tell": 1}, "on_each_pair's_order": {"agree": 3, "disagree": 0, "too_close_to_tell": 3}}, "screened hybrid against HSE06": {"on_each_member's_sign": {"agree": 4, "disagree": 0}, "on_each_pair's_order": {"agree": 5, "disagree": 0, "too_close_to_tell": 1}, "mean_difference": -0.015, "mean_absolute_difference_as_percent_of_the_mean_size": 5.9, "mean_absolute_difference_in_changes_between_members_as_percent_of_their_mean_size": 5.7}, "r²SCAN+rVV10 against HSE06": {"on_each_member's_sign": {"agree": 4, "disagree": 0}, "on_each_pair's_order": {"agree": 4, "disagree": 0, "too_close_to_tell": 2}, "mean_difference": -0.085, "mean_absolute_difference_as_percent_of_the_mean_size": 18.5, "mean_absolute_difference_in_changes_between_members_as_percent_of_their_mean_size": 11.8}, "rev-vdW-DF2 against HSE06": {"on_each_member's_sign": {"agree": 2, "disagree": 0, "too_close_to_tell": 1}, "on_each_pair's_order": {"agree": 1, "disagree": 0, "too_close_to_tell": 2}, "mean_difference": -0.217, "mean_absolute_difference_as_percent_of_the_mean_size": 59.1, "mean_absolute_difference_in_changes_between_members_as_percent_of_their_mean_size": null}}}, {"quantity": "the (0/-1) level, in eV above the middle of each method's own gap", "methods_and_checks": ["Plane-wave DFT, of single defects or pairs in free-standing monolayers, in cells of 72 to 252 sites at Γ, with no spin–orbit coupling. Each charge's lowest shape and spin was searched for, and charged cells are corrected to a lone defect. HSE06, r²SCAN+rVV10 and rev-vdW-DF2 are relaxed on their own lattices. The screened hybrid, whose exact exchange follows the sheet's screening, is a single point on HSE06's structure. X_Y is X on a site of Y, v a vacancy, ad an adatom and i an interstitial. The levels missed their lab check, by about 15% of the gap against 12 that were measured on substrates, and ordered those no better than chance. HSE06's type of doping was right in 24 of 26 cases. No formation energy was checked against a measurement."], "members": [{"member": "-2%", "note": "HSE06's gap is 2.55 eV. At the charge 0 the same atoms were 2.4 eV lower as another defect, in HSE06, which isn't counted.", "HSE06": 1.29, "screened hybrid": 1.24, "r²SCAN+rVV10": 1.16, "rev-vdW-DF2": 1.06}, {"member": "0%", "note": "HSE06's gap is 2.36 eV. At the charge 0 the same atoms were 2.2 eV lower as another defect, in HSE06, which isn't counted. At the charge -1 the same atoms were 2.8 eV lower as another defect, in r²SCAN+rVV10's rough search, which isn't counted.", "HSE06": 1.23, "screened hybrid": 1.3, "r²SCAN+rVV10": 1.19, "rev-vdW-DF2": 0.99}, {"member": "+2%", "note": "No such level was found in or near the gap."}, {"member": "+4%", "note": "No such level was found in or near the gap."}], "agreement": {"margin": 0.1, "all methods": {"on_each_member's_sign": {"agree": 2, "disagree": 0}, "on_each_pair's_order": {"agree": 0, "disagree": 0, "too_close_to_tell": 1}}, "screened hybrid against HSE06": {"on_each_member's_sign": {"agree": 2, "disagree": 0}, "on_each_pair's_order": {"agree": 0, "disagree": 0, "too_close_to_tell": 1}, "mean_difference": 0.01, "mean_absolute_difference_as_percent_of_the_mean_size": 4.8, "mean_absolute_difference_in_changes_between_members_as_percent_of_their_mean_size": null}, "r²SCAN+rVV10 against HSE06": {"on_each_member's_sign": {"agree": 2, "disagree": 0}, "on_each_pair's_order": {"agree": 0, "disagree": 0, "too_close_to_tell": 1}, "mean_difference": -0.085, "mean_absolute_difference_as_percent_of_the_mean_size": 6.7, "mean_absolute_difference_in_changes_between_members_as_percent_of_their_mean_size": null}, "rev-vdW-DF2 against HSE06": {"on_each_member's_sign": {"agree": 2, "disagree": 0}, "on_each_pair's_order": {"agree": 0, "disagree": 0, "too_close_to_tell": 1}, "mean_difference": -0.235, "mean_absolute_difference_as_percent_of_the_mean_size": 18.7, "mean_absolute_difference_in_changes_between_members_as_percent_of_their_mean_size": null}}}]}